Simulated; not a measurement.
{"series": "Capture at the (+1/0) level of C_O in β-Ga₂O₃, alone and with a neighbouring defect", "what_changes": "the neighbour", "about": "These values are gathered from the members' own records, and the series may have further members that aren't given here. A pair of members is compared in the methods that have both. The methods disagree on it if two put it in opposite orders, each by more than any stated margin, and it's otherwise too close to tell if one is within that margin. Signs are counted likewise. A percentage is null where the mean size is within the margin. Agreement between methods doesn't show that they're right.", "quantities": [{"quantity": "the level above the valence band, in eV", "methods_and_checks": ["DFT, in supercells of 120 to 224 sites, with the screened hybrid HSE06, r²SCAN with 1/ε∞ of exact exchange (DD-r²SCAN), the middle-range hybrid HISS and plain r²SCAN. Each has its own band edges and its own curves, along the line between the two charges' minima. A small v is a vacancy. HSE06's levels passed their lab check, missing 55 measured ones, mostly in Si, Ge and GaN, by 0.13 eV on average (10% of the gap), while HISS's and r²SCAN's failed it. HSE06's differences within a host missed by 0.14 eV, nearly their own mean size, its only three in oxides were about 0.4 eV too shallow, and no gate oxide or silicon nitride was checked."], "members": [{"member": "C_O", "note": "It lies on site 3 of O's 3 kinds (3 Ga at a mean 1.87 Å in the crystal). +1 is never the stable charge.", "HSE06": 1.9, "DD-r²SCAN": 2.69, "r²SCAN": 1.11}, {"member": "C_O–H_i", "note": "It lies on site 1 of O's 3 kinds (3 Ga at a mean 1.91 Å in the crystal). 0 is never the stable charge. Its own record has further notes.", "HSE06": 2.75, "DD-r²SCAN": 3.22, "HISS": 3.35, "r²SCAN": 1.61}, {"member": "C_O–F_O", "note": "It lies on site 1 of O's 3 kinds (3 Ga at a mean 1.91 Å in the crystal) and site 3 of O's 3 kinds (3 Ga at a mean 1.87 Å in the crystal). 0 is never the stable charge. Its own record has further notes.", "HSE06": 3.21, "DD-r²SCAN": 3.67, "HISS": 3.76, "r²SCAN": 2.13}, {"member": "C_O–Mg_Ga", "note": "It lies on site 1 of O's 3 kinds (3 Ga at a mean 1.91 Å in the crystal) and site 2 of Ga's 2 kinds (6 O at a mean 2.00 Å in the crystal).", "HSE06": 3.11, "DD-r²SCAN": 3.73, "HISS": 3.75, "r²SCAN": 2.14}, {"member": "Al_Ga–C_O", "note": "It lies on site 2 of Ga's 2 kinds (6 O at a mean 2.00 Å in the crystal) and site 3 of O's 3 kinds (3 Ga at a mean 1.87 Å in the crystal). +1 is never the stable charge if another defect of the same atoms counts at +2. Its own record has further notes.", "HSE06": 2.23, "DD-r²SCAN": 3.04, "HISS": 2.93, "r²SCAN": 1.41}, {"member": "C_O–Si_Ga", "note": "It lies on site 1 of Ga's 2 kinds (4 O at a mean 1.84 Å in the crystal) and site 3 of O's 3 kinds (3 Ga at a mean 1.87 Å in the crystal). Its own record has further notes.", "HSE06": 3.01, "DD-r²SCAN": 3.48, "HISS": 3.57, "r²SCAN": 1.94}, {"member": "C_O–Ca_Ga", "note": "It lies on site 1 of O's 3 kinds (3 Ga at a mean 1.91 Å in the crystal) and site 2 of Ga's 2 kinds (6 O at a mean 2.00 Å in the crystal).", "HSE06": 2.95, "DD-r²SCAN": 3.56, "HISS": 3.58, "r²SCAN": 2.0}, {"member": "C_O–Ti_Ga", "note": "It lies on site 2 of Ga's 2 kinds (6 O at a mean 2.00 Å in the crystal) and site 3 of O's 3 kinds (3 Ga at a mean 1.87 Å in the crystal). 0 is never the stable charge. Its own record has further notes.", "HSE06": 3.31, "DD-r²SCAN": 3.79, "HISS": 3.87, "r²SCAN": 2.24}, {"member": "C_O–Fe_Ga", "note": "It lies on site 2 of Ga's 2 kinds (6 O at a mean 2.00 Å in the crystal) and site 3 of O's 3 kinds (3 Ga at a mean 1.87 Å in the crystal). Its own record has further notes.", "HSE06": 2.69, "DD-r²SCAN": 3.37, "HISS": 3.25, "r²SCAN": 2.08}, {"member": "C_O–Zn_Ga", "note": "It lies on site 1 of Ga's 2 kinds (4 O at a mean 1.84 Å in the crystal) and site 3 of O's 3 kinds (3 Ga at a mean 1.87 Å in the crystal). +1 is never the stable charge. Its own record has further notes. In C_O–Zn_Ga(+1), C has left its site.", "HSE06": 2.54, "DD-r²SCAN": 3.06, "HISS": 3.14, "r²SCAN": 1.43}, {"member": "C_O–Ge_Ga", "note": "It lies on site 1 of Ga's 2 kinds (4 O at a mean 1.84 Å in the crystal) and site 3 of O's 3 kinds (3 Ga at a mean 1.87 Å in the crystal). Its own record has further notes.", "HSE06": 3.07, "DD-r²SCAN": 3.53, "HISS": 3.62, "r²SCAN": 1.98}, {"member": "C_O–Sn_Ga", "note": "It lies on site 2 of Ga's 2 kinds (6 O at a mean 2.00 Å in the crystal) and site 3 of O's 3 kinds (3 Ga at a mean 1.87 Å in the crystal). 0 is never the stable charge. Its own record has further notes.", "HSE06": 3.24, "DD-r²SCAN": 3.7, "HISS": 3.79, "r²SCAN": 2.15}]}, {"quantity": "the mean of the two charges' relaxation energies, in eV", "methods_and_checks": ["DFT, in supercells of 120 to 224 sites, with the screened hybrid HSE06, r²SCAN with 1/ε∞ of exact exchange (DD-r²SCAN), the middle-range hybrid HISS and plain r²SCAN. Each has its own band edges and its own curves, along the line between the two charges' minima. A small v is a vacancy. These missed their lab check: 20 in HSE06, mostly in GaN, were too large by 0.17 eV on average (53% of their mean), as an offset and not a factor, though changes within a host were good to 28%."], "members": [{"member": "C_O", "note": "It lies on site 3 of O's 3 kinds (3 Ga at a mean 1.87 Å in the crystal). +1 is never the stable charge.", "HSE06": 1.36, "DD-r²SCAN": 1.51, "r²SCAN": 1.22}, {"member": "C_O–H_i", "note": "It lies on site 1 of O's 3 kinds (3 Ga at a mean 1.91 Å in the crystal). 0 is never the stable charge. Its own record has further notes. HSE06's, DD-r²SCAN's, HISS's and r²SCAN's rest on an extended curve.", "HSE06": 3.08, "DD-r²SCAN": 3.37, "HISS": 3.52}, {"member": "C_O–F_O", "note": "It lies on site 1 of O's 3 kinds (3 Ga at a mean 1.91 Å in the crystal) and site 3 of O's 3 kinds (3 Ga at a mean 1.87 Å in the crystal). 0 is never the stable charge. Its own record has further notes. HSE06's, DD-r²SCAN's, HISS's and r²SCAN's rest on an extended curve."}, {"member": "C_O–Mg_Ga", "note": "It lies on site 1 of O's 3 kinds (3 Ga at a mean 1.91 Å in the crystal) and site 2 of Ga's 2 kinds (6 O at a mean 2.00 Å in the crystal).", "HSE06": 1.37, "DD-r²SCAN": 1.45, "HISS": 1.48, "r²SCAN": 1.28}, {"member": "Al_Ga–C_O", "note": "It lies on site 2 of Ga's 2 kinds (6 O at a mean 2.00 Å in the crystal) and site 3 of O's 3 kinds (3 Ga at a mean 1.87 Å in the crystal). +1 is never the stable charge if another defect of the same atoms counts at +2. Its own record has further notes.", "HSE06": 1.46, "DD-r²SCAN": 1.59, "HISS": 1.62, "r²SCAN": 1.37}, {"member": "C_O–Si_Ga", "note": "It lies on site 1 of Ga's 2 kinds (4 O at a mean 1.84 Å in the crystal) and site 3 of O's 3 kinds (3 Ga at a mean 1.87 Å in the crystal). Its own record has further notes. HSE06's, DD-r²SCAN's, HISS's and r²SCAN's rest on an extended curve.", "r²SCAN": 2.03}, {"member": "C_O–Ca_Ga", "note": "It lies on site 1 of O's 3 kinds (3 Ga at a mean 1.91 Å in the crystal) and site 2 of Ga's 2 kinds (6 O at a mean 2.00 Å in the crystal).", "HSE06": 1.35, "DD-r²SCAN": 1.43, "HISS": 1.45, "r²SCAN": 1.26}, {"member": "C_O–Ti_Ga", "note": "It lies on site 2 of Ga's 2 kinds (6 O at a mean 2.00 Å in the crystal) and site 3 of O's 3 kinds (3 Ga at a mean 1.87 Å in the crystal). 0 is never the stable charge. Its own record has further notes. HSE06's and r²SCAN's rest on an extended curve.", "DD-r²SCAN": 1.91, "HISS": 1.84}, {"member": "C_O–Fe_Ga", "note": "It lies on site 2 of Ga's 2 kinds (6 O at a mean 2.00 Å in the crystal) and site 3 of O's 3 kinds (3 Ga at a mean 1.87 Å in the crystal). Its own record has further notes.", "DD-r²SCAN": 1.05, "HISS": 1.05}, {"member": "C_O–Zn_Ga", "note": "It lies on site 1 of Ga's 2 kinds (4 O at a mean 1.84 Å in the crystal) and site 3 of O's 3 kinds (3 Ga at a mean 1.87 Å in the crystal). +1 is never the stable charge. Its own record has further notes. In C_O–Zn_Ga(+1), C has left its site. HSE06's, DD-r²SCAN's, HISS's and r²SCAN's rest on an extended curve.", "HSE06": 2.82, "DD-r²SCAN": 3.19, "HISS": 3.33}, {"member": "C_O–Ge_Ga", "note": "It lies on site 1 of Ga's 2 kinds (4 O at a mean 1.84 Å in the crystal) and site 3 of O's 3 kinds (3 Ga at a mean 1.87 Å in the crystal). Its own record has further notes. HSE06's, DD-r²SCAN's, HISS's and r²SCAN's rest on an extended curve.", "r²SCAN": 2.14}, {"member": "C_O–Sn_Ga", "note": "It lies on site 2 of Ga's 2 kinds (6 O at a mean 2.00 Å in the crystal) and site 3 of O's 3 kinds (3 Ga at a mean 1.87 Å in the crystal). 0 is never the stable charge. Its own record has further notes. HSE06's, DD-r²SCAN's, HISS's and r²SCAN's rest on an extended curve."}]}, {"quantity": "the classical barrier to capturing an electron, in eV, where the level is in the gap and the curves give one under 2.5", "methods_and_checks": ["DFT, in supercells of 120 to 224 sites, with the screened hybrid HSE06, r²SCAN with 1/ε∞ of exact exchange (DD-r²SCAN), the middle-range hybrid HISS and plain r²SCAN. Each has its own band edges and its own curves, along the line between the two charges' minima. A small v is a vacancy. These missed their lab check: half of 16 in HSE06 were 0.12 to 2.3 eV where the measured activation energy is under 0.09, so a high one doesn't show that the real capture is slow."], "members": [{"member": "C_O", "note": "It lies on site 3 of O's 3 kinds (3 Ga at a mean 1.87 Å in the crystal). +1 is never the stable charge.", "r²SCAN": 0.05}, {"member": "C_O–H_i", "note": "It lies on site 1 of O's 3 kinds (3 Ga at a mean 1.91 Å in the crystal). 0 is never the stable charge. Its own record has further notes. HSE06's, DD-r²SCAN's and HISS's rest on an extended curve."}, {"member": "C_O–F_O", "note": "It lies on site 1 of O's 3 kinds (3 Ga at a mean 1.91 Å in the crystal) and site 3 of O's 3 kinds (3 Ga at a mean 1.87 Å in the crystal). 0 is never the stable charge. Its own record has further notes. DD-r²SCAN's and HISS's rest on an extended curve."}, {"member": "C_O–Mg_Ga", "note": "It lies on site 1 of O's 3 kinds (3 Ga at a mean 1.91 Å in the crystal) and site 2 of Ga's 2 kinds (6 O at a mean 2.00 Å in the crystal).", "HSE06": 0.01, "DD-r²SCAN": 0.03, "HISS": 0.01, "r²SCAN": 0.03}, {"member": "Al_Ga–C_O", "note": "It lies on site 2 of Ga's 2 kinds (6 O at a mean 2.00 Å in the crystal) and site 3 of O's 3 kinds (3 Ga at a mean 1.87 Å in the crystal). +1 is never the stable charge if another defect of the same atoms counts at +2. Its own record has further notes. r²SCAN's rests on an extended curve.", "HSE06": 0.03, "HISS": 0.09, "r²SCAN": 0.0}, {"member": "C_O–Si_Ga", "note": "It lies on site 1 of Ga's 2 kinds (4 O at a mean 1.84 Å in the crystal) and site 3 of O's 3 kinds (3 Ga at a mean 1.87 Å in the crystal). Its own record has further notes. HSE06's, DD-r²SCAN's and HISS's rest on an extended curve."}, {"member": "C_O–Ca_Ga", "note": "It lies on site 1 of O's 3 kinds (3 Ga at a mean 1.91 Å in the crystal) and site 2 of Ga's 2 kinds (6 O at a mean 2.00 Å in the crystal).", "HSE06": 0.0, "DD-r²SCAN": 0.07, "HISS": 0.03, "r²SCAN": 0.01}, {"member": "C_O–Ti_Ga", "note": "It lies on site 2 of Ga's 2 kinds (6 O at a mean 2.00 Å in the crystal) and site 3 of O's 3 kinds (3 Ga at a mean 1.87 Å in the crystal). 0 is never the stable charge. Its own record has further notes. HSE06's and r²SCAN's rest on an extended curve."}, {"member": "C_O–Fe_Ga", "note": "It lies on site 2 of Ga's 2 kinds (6 O at a mean 2.00 Å in the crystal) and site 3 of O's 3 kinds (3 Ga at a mean 1.87 Å in the crystal). Its own record has further notes. r²SCAN's rests on an extended curve.", "HSE06": 0.08, "r²SCAN": 0.0}, {"member": "C_O–Zn_Ga", "note": "It lies on site 1 of Ga's 2 kinds (4 O at a mean 1.84 Å in the crystal) and site 3 of O's 3 kinds (3 Ga at a mean 1.87 Å in the crystal). +1 is never the stable charge. Its own record has further notes. In C_O–Zn_Ga(+1), C has left its site. DD-r²SCAN's and r²SCAN's rest on an extended curve."}, {"member": "C_O–Ge_Ga", "note": "It lies on site 1 of Ga's 2 kinds (4 O at a mean 1.84 Å in the crystal) and site 3 of O's 3 kinds (3 Ga at a mean 1.87 Å in the crystal). Its own record has further notes. HSE06's, HISS's and r²SCAN's rest on an extended curve."}, {"member": "C_O–Sn_Ga", "note": "It lies on site 2 of Ga's 2 kinds (6 O at a mean 2.00 Å in the crystal) and site 3 of O's 3 kinds (3 Ga at a mean 1.87 Å in the crystal). 0 is never the stable charge. Its own record has further notes. HSE06's, HISS's and r²SCAN's rest on an extended curve."}]}, {"quantity": "the classical barrier to capturing a hole, in eV, where the level is in the gap and the curves give one under 2.5", "methods_and_checks": ["DFT, in supercells of 120 to 224 sites, with the screened hybrid HSE06, r²SCAN with 1/ε∞ of exact exchange (DD-r²SCAN), the middle-range hybrid HISS and plain r²SCAN. Each has its own band edges and its own curves, along the line between the two charges' minima. A small v is a vacancy. These missed their lab check: half of 16 in HSE06 were 0.12 to 2.3 eV where the measured activation energy is under 0.09, so a high one doesn't show that the real capture is slow."], "members": [{"member": "C_O", "note": "It lies on site 3 of O's 3 kinds (3 Ga at a mean 1.87 Å in the crystal). +1 is never the stable charge. HSE06's, DD-r²SCAN's and HISS's rest on an extended curve.", "r²SCAN": 0.0}, {"member": "C_O–H_i", "note": "It lies on site 1 of O's 3 kinds (3 Ga at a mean 1.91 Å in the crystal). 0 is never the stable charge. Its own record has further notes.", "HSE06": 0.02}, {"member": "C_O–F_O", "note": "It lies on site 1 of O's 3 kinds (3 Ga at a mean 1.91 Å in the crystal) and site 3 of O's 3 kinds (3 Ga at a mean 1.87 Å in the crystal). 0 is never the stable charge. Its own record has further notes. HSE06's is not found, as the level stops moving."}, {"member": "C_O–Mg_Ga", "note": "It lies on site 1 of O's 3 kinds (3 Ga at a mean 1.91 Å in the crystal) and site 2 of Ga's 2 kinds (6 O at a mean 2.00 Å in the crystal)."}, {"member": "Al_Ga–C_O", "note": "It lies on site 2 of Ga's 2 kinds (6 O at a mean 2.00 Å in the crystal) and site 3 of O's 3 kinds (3 Ga at a mean 1.87 Å in the crystal). +1 is never the stable charge if another defect of the same atoms counts at +2. Its own record has further notes. HSE06's, DD-r²SCAN's, HISS's and r²SCAN's rest on an extended curve.", "r²SCAN": 0.01}, {"member": "C_O–Si_Ga", "note": "It lies on site 1 of Ga's 2 kinds (4 O at a mean 1.84 Å in the crystal) and site 3 of O's 3 kinds (3 Ga at a mean 1.87 Å in the crystal). Its own record has further notes. HSE06's is not found, as the level stops moving."}, {"member": "C_O–Ca_Ga", "note": "It lies on site 1 of O's 3 kinds (3 Ga at a mean 1.91 Å in the crystal) and site 2 of Ga's 2 kinds (6 O at a mean 2.00 Å in the crystal)."}, {"member": "C_O–Ti_Ga", "note": "It lies on site 2 of Ga's 2 kinds (6 O at a mean 2.00 Å in the crystal) and site 3 of O's 3 kinds (3 Ga at a mean 1.87 Å in the crystal). 0 is never the stable charge. Its own record has further notes. HSE06's is not found, as the level stops moving."}, {"member": "C_O–Fe_Ga", "note": "It lies on site 2 of Ga's 2 kinds (6 O at a mean 2.00 Å in the crystal) and site 3 of O's 3 kinds (3 Ga at a mean 1.87 Å in the crystal). Its own record has further notes."}, {"member": "C_O–Zn_Ga", "note": "It lies on site 1 of Ga's 2 kinds (4 O at a mean 1.84 Å in the crystal) and site 3 of O's 3 kinds (3 Ga at a mean 1.87 Å in the crystal). +1 is never the stable charge. Its own record has further notes. In C_O–Zn_Ga(+1), C has left its site.", "r²SCAN": 0.0}, {"member": "C_O–Ge_Ga", "note": "It lies on site 1 of Ga's 2 kinds (4 O at a mean 1.84 Å in the crystal) and site 3 of O's 3 kinds (3 Ga at a mean 1.87 Å in the crystal). Its own record has further notes. HSE06's is not found, as the level stops moving."}, {"member": "C_O–Sn_Ga", "note": "It lies on site 2 of Ga's 2 kinds (6 O at a mean 2.00 Å in the crystal) and site 3 of O's 3 kinds (3 Ga at a mean 1.87 Å in the crystal). 0 is never the stable charge. Its own record has further notes. HSE06's is not found, as the level stops moving."}]}]}